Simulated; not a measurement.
{"formula": "Ba2CuScO4", "space_group": "P4/mmm", "property": "Seebeck coefficient against doping and temperature", "of": {"carriers": "holes"}, "method": {"name": "Boltzmann equation at a constant relaxation time, on r²SCAN's bands with spin–orbit coupling", "program": "The DFT code and BoltzTraP2 26.3.1", "known_error": "In our only tests with gaps over 1 eV in r²SCAN, on three oxides and TiCoSb, whose gaps reach 2.2 eV, it fell short of all 14 measured coefficients, typically by a third."}, "notes": ["BoltzTraP2 interpolated the bands from 120 k-points that symmetry leaves distinct, and misses further points near the edges by about 1 meV.", "Each mass is that of one parabolic band with as many holes and the same conductivity or Seebeck coefficient.", "The values without an axis are for grains of all orientations side by side.", "While one sign of carrier conducts, the coefficient depends on how the relaxation time changes with energy, and not on its length. The second set of values has scattering in proportion to the density of states, which in doped crystals missed measurements by more, nearly always falling short, and sometimes had the wrong sign.", "Doping only moves the Fermi level in the static crystal's bands, which is crude at 10²¹ per cm³. Phonon drag and polarons are left out, and whether the crystal can be so doped or so heated isn't calculated.", "The remaining notes are on the crystal's structure and ground state.", "r²SCAN puts Cu's and Ag's filled d levels too high, so such a compound's gap is typically 0.8 to 1.5 eV too narrow, and can close."], "caution": "Some of these results are doubtful; see the notes after them.", "values": {"net_doping_per_cm3": [1e+18, 1e+19, 1e+20, 1e+21], "seebeck_coefficient_microvolt_per_K": {"300 K": [725, 528, 343, 196], "600 K": [842, 644, 446, 252], "900 K": [868, 670, 472, 273]}, "seebeck_coefficient_with_scattering_by_density_of_states_microvolt_per_K": {"300 K": [547, 350, 162, 33], "600 K": [717, 519, 323, 150], "900 K": [800, 602, 404, 217]}, "seebeck_coefficient_by_axis_microvolt_per_K": {"a": {"300 K": [718, 522, 338, 198], "600 K": [848, 650, 452, 260], "900 K": [875, 676, 478, 280]}, "c": {"300 K": [732, 534, 348, 195], "600 K": [837, 638, 440, 245], "900 K": [862, 663, 465, 266]}}, "conductivity_over_relaxation_time_1e18_per_ohm_m_s": {"300 K": [0.0077, 0.076, 0.73, 5.9], "600 K": [0.0047, 0.047, 0.47, 4.4], "900 K": [0.0036, 0.036, 0.36, 3.5]}, "conductivity_over_relaxation_time_by_axis_1e18_per_ohm_m_s": {"a": {"300 K": [0.0057, 0.057, 0.53, 4.2], "600 K": [0.0035, 0.035, 0.35, 3.3], "900 K": [0.0028, 0.028, 0.28, 2.7]}, "c": {"300 K": [0.012, 0.12, 1.1, 9.3], "600 K": [0.007, 0.07, 0.7, 6.6], "900 K": [0.0053, 0.053, 0.52, 5.0]}}, "fermi_level_below_the_valence_band_top_eV": {"300 K": [-0.13, -0.07, -0.01, 0.06], "600 K": [-0.36, -0.25, -0.13, 0.0], "900 K": [-0.61, -0.43, -0.26, -0.07]}, "conductivity_mass_in_electron_masses": {"300 K": [3.7, 3.7, 3.9, 4.8], "600 K": [6.0, 6.0, 6.1, 6.4], "900 K": [7.8, 7.8, 7.8, 8.1]}, "seebeck_mass_in_electron_masses": {"300 K": [6.0, 6.1, 6.6, 9.3], "600 K": [7.5, 7.5, 7.5, 7.5], "900 K": [6.1, 6.1, 6.1, 5.9]}, "highest_power_factor_over_relaxation_time_1e10_W_per_m_K2_s": {"300 K": 23, "600 K": 28, "900 K": 26}, "doping_at_that_power_factor_per_cm3": {"300 K": 1e+21, "600 K": 1e+21, "900 K": 1e+21}, "seebeck_coefficient_at_that_power_factor_microvolt_per_K": {"300 K": 196, "600 K": 252, "900 K": 273}, "gap_of_these_bands_eV": 2.32}, "structure": {"cell": {"a": 4.132, "c": 7.957}, "sites": [["Ba", "2g", 0, 0, 0.2675], ["Cu", "1c", 0.5, 0.5, 0], ["Sc", "1d", 0.5, 0.5, 0.5], ["O", "2e", 0, 0.5, 0.5], ["O", "2h", 0.5, 0.5, 0.2244]], "relaxed_in": "r²SCAN", "starting_structure": "a calculated one from the Materials Project"}, "ground_state": {"method": "r²SCAN", "program": "dft", "energy_above_hull_meV_per_atom": 0, "magnetic_order": "none"}, "notes_on_the_results": {"notes": ["The bands have a gap of 2.32 eV, against a gap of 2.37 eV without spin–orbit coupling.", "Within 0.3 eV of their top, the valence bands have maxima at Z (one valley), at M (one valley, 0.05 eV lower), at M (one valley, 0.08 eV lower) and at Z (one valley, 0.09 eV lower). Valleys with a barrier of under 15 meV between them count as one.", "The highest power factor is sought among the dopings of 10¹⁷ to 10²¹ per cm³ that give the coefficient the carriers' own sign, and leave the Fermi level within 0.5 eV of the gap. At 300, 600 and 900 K it is still rising at one of those limits."]}, "run_times": {"this_property": ["r²SCAN+SOC single point with band energies, 2 runs (8 atoms, 64 k-points): 10 s (bands at 40 k-points) and 18 s (bands at 120 k-points) on 16 vCPUs (Intel Xeon).", "BoltzTraP2, band interpolation and Boltzmann transport (8 atoms, 6 bands, 120 irreducible k-points): 5 s on 4 vCPUs (AMD EPYC).", "BoltzTraP2, band interpolation and search for valleys (8 atoms, 6 bands, 120 irreducible k-points): 2 s on 4 vCPUs (AMD EPYC).", "Together these used 7.9 vCPU-minutes."]}}